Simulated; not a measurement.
{"formula": "Sc2Mg2Rh", "space_group": "I4/mmm", "property": "plasma frequency and Fermi velocity", "method": {"name": "r²SCAN", "program": "The DFT code and BoltzTraP2 26.3.1", "known_error": "In our tests on 28 metals, its plasma frequencies missed the measured ones by 13% in the median and were mostly too high, most of all in the magnets Fe and FeSn, at 1.7 and 2.6 times the measured."}, "notes": ["BoltzTraP2 interpolated the bands from 1223 irreducible k-points. The sums over the Fermi surface are at 300 K, without spin–orbit coupling. The plasma frequency is Drude's, unscreened. All electrons are taken to have one mean free path λ, which isn't calculated. Correlations that make electrons heavier are left out."], "values": {"plasma_frequency_eV": 3.88, "rms_fermi_velocity_1e5_m_per_s": 4.66, "resistivity_times_mean_free_path_1e-16_ohm_m2": 16.8, "lowest_plasma_frequency_eV": 2.85, "highest_plasma_frequency_eV": 4.3, "resistivity_times_mean_free_path_along_best_axis_1e-16_ohm_m2": 14.4, "resistivity_times_mean_free_path_along_worst_axis_1e-16_ohm_m2": 25.4}, "structure": {"cell": {"a": 3.21, "c": 19.958}, "sites": [["Sc", "4e", 0, 0, 0.4197], ["Mg", "4e", 0, 0, 0.197], ["Rh", "2a", 0, 0, 0]], "relaxed_in": "r²SCAN", "starting_structure": "a calculated one from the Alexandria database"}, "ground_state": {"method": "r²SCAN", "program": "dft", "energy_above_hull_meV_per_atom": 4, "magnetic_order": "none"}, "notes_on_the_results": {"notes": ["The plasma frequency is 4.30 eV in the ab plane and 2.85 along c, with a root mean square of 3.88. On their own k-mesh, these sums have 0.54 states per eV and atom at the Fermi level.", "The resistivity times λ is 14.4 × 10⁻¹⁶ Ω m² in the ab plane and 25.4 along c, with a harmonic mean of 16.8."]}, "run_times": {"this_property": ["r²SCAN single point with band energies, 5 runs (5 atoms, 576 k-points): from 10 s (bands at 72 k-points) to 18 s (bands at 320 k-points) on 4 vCPUs (AMD EPYC), summing to 74 s.", "r²SCAN single point with band energies, 2 runs (5 atoms, 576 k-points): 10 s (bands at 456 k-points) and 13 s (bands at 1,223 k-points) on 16 vCPUs (AMD EPYC).", "BoltzTraP2, band interpolation and Boltzmann transport, 4 runs (5 atoms, 5 bands): from 8 s (456 irreducible k-points) to 16 s (1,223 irreducible k-points) on 4 vCPUs (Intel Xeon), summing to 42 s.", "Together these used 14 vCPU-minutes."]}}